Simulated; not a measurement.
{"title": "The residual resistivity of LaSi2 (ThSi2 type) with vacancies on sites of La, 6.2 for each 100 of all its sites, which is 19% of its La sites", "composition, at.%": {"La": 28.9, "Si": 71.1}, "the perfect crystal": "LaSi2 (ThSi2 type), I4_1/amd (141)", "series": ["The residual resistivity of LaSi2 (ThSi2 type) with vacancies on sites of La", "The residual resistivity of LaSi2 (ThSi2 type) with defects, about 6 for each 100 of all the crystal's sites", "The residual resistivity of silicides with vacancies on sites of the other element, about 6 for each 100 of all the crystal's sites"], "method": "The Kubo–Greenwood formula, summed by our own script on the levels and velocities of plane-wave PAW DFT in VASP 6.6.1, in r²SCAN, PBEsol and LDA, all on structures that PBEsol relaxed at 400 eV on 2×2×2 k-points. Each method has one self-consistent run on each cell, on 8 other inequivalent k-points, at 400 eV, with a Gaussian smearing of 0.1 eV and the PBE PAW datasets Si and La. The runs have no spin, and no moments were tried. A periodic cell conducts perfectly by itself, so each one's conductivity, as a mean over directions, was summed with an added scattering rate η of 0.1 to 0.5 eV (a Lorentzian's half width), and fitted to 1/(ρ + aη) + cη. The result is the cells' mean ρ, and the extrapolation is our own. The atoms are at rest, so it leaves out phonons, as well as grain boundaries, surfaces, spin–orbit coupling and localisation beyond the cell.", "structures found by": "Three supercells of different shapes each had 64 La and 128 Si sites. In each, 12 random La atoms were taken out. Each cell was shaken and relaxed on the learned potential PET-MAD, and PBEsol then relaxed its atoms and its cell. The disorder is frozen in, and wasn't annealed. We didn't calculate whether the crystal would hold so much, or would hold it in this form, so a real film may instead have other defects, clusters or a second phase.", "our tests": "We compared about 680 of our results with about 3 defects for each 100 sites, in PBEsol, with the dilute limit by another method and program, which they needn't match exactly. In hosts with ample carriers, about 530 defects with no spin gave a median of 0.99 times that limit, with four fifths between 0.78 and 1.22 times, and all between 0.3 and 2.5. Another 70 weak scatterers, whose limit is under 5 µΩ·cm, gave 0.8 to 2.3 times, and 34 that were run with spin 0.2 to 1.9. In semimetals and other hosts with few carriers, 46 gave 0.1 to 3.3 times. That leaves out the cases that we call unresolved and ten whose guests lay in another place, and no larger amount was compared. The functionals share these errors, so their spread is no bound on them.", "lab check": "This method narrowly passed its lab check on crystals. r²SCAN (or PBEsol, for three with moments) was off by a factor of 1.32 on average, where our limit for passing is 1.35, against the measured residual resistivities of 21 crystals with 2 to 26% of vacancies or solutes. It gave 0.6 to 1.3 times the measured value, but 3.5 times for one nitride whose perfect crystal is unstable. It put in the right order all ten pairs that differ only in amount, and whose measured values differ by over 20%. None had interstitials or exchanged atoms, and none was of NiAl, TiN, Ru, Mo, Rh or Ir.", "doubts": ["Some of these results are doubtful; see the notes after them."], "what failed in a cell": ["In r²SCAN: It passed its time limit."], "results": {"r²SCAN": {"the residual resistivity, in µΩ·cm": 58.6, "the same from each cell alone, µΩ·cm": [59.9, 57.4], "the same from η of 0.2 to 0.6 eV, µΩ·cm": 64.4, "the same for the perfect crystal, which should give zero, µΩ·cm": 3.1, "states at the Fermi level, per eV and atom": 0.39, "the perfect crystal's states there": 0.51}, "PBEsol": {"the residual resistivity, in µΩ·cm": 55.0, "the same from each cell alone, µΩ·cm": [56.0, 54.1], "the same from η of 0.2 to 0.6 eV, µΩ·cm": 61.0, "the same for the perfect crystal, which should give zero, µΩ·cm": 3.4, "states at the Fermi level, per eV and atom": 0.43, "the perfect crystal's states there": 0.55}, "LDA": {"the residual resistivity, in µΩ·cm": 55.8, "the same from each cell alone, µΩ·cm": [56.9, 54.7], "the same from η of 0.2 to 0.6 eV, µΩ·cm": 61.8, "the same for the perfect crystal, which should give zero, µΩ·cm": 3.5, "states at the Fermi level, per eV and atom": 0.44, "the perfect crystal's states there": 0.56}}, "the methods' range, as % of their mean": 6, "the resistivity over the number of defects for each 100 of all the sites, µΩ·cm": {"r²SCAN": 9.4, "PBEsol": 8.8, "LDA": 8.9}, "each element's rough share of the states at the Fermi level within the atoms' spheres, in r²SCAN, %": {"La": 53, "Si": 47}, "the relaxed cells, in PBEsol": {"density, g/cm³": 4.54, "the perfect crystal's density, g/cm³": 5.14, "swelling over the perfect crystal with as many sites, % by volume (unsure by 0.5 points or more)": -1.9, "the largest principal strain of any cell against the perfect crystal, at equal volumes, % (unsure by up to 2 points)": 1.3, "rms move of the atoms from their sites, Å": 0.09, "shortest and typical distance from an atom of the first element to the nearest of the second, Å": {"La–La": [3.97, 4.0], "La–Si": [3.03, 3.08], "Si–Si": [2.29, 2.32]}}, "the first cell": {"vectors, Å": [[10.665, -6.394, 6.779], [-8.539, 0.001, 13.57], [-6.401, -14.929, -6.785]], "atoms, Å": [["Si", -4.32, -14.95, 4.47], ["Si", -4.28, -16.96, 1.18], ["Si", -5.06, -14.95, 2.2], ["Si", -4.2, -17.08, 12.44], ["Si", -2.11, -17.07, 11.34], ["Si", -2.12, -19.21, 7.95], ["Si", -2.08, -17.08, 9.04], ["Si", -4.33, -12.81, -1.15], ["Si", -0.03, -15.05, 4.59], ["Si", -0.03, -17.04, 1.18], ["Si", -0.05, -14.89, 2.28], ["Si", -10.63, -10.68, 5.61], ["Si", -2.16, -12.8, -2.26], ["Si", -10.68, -14.9, 7.92], ["Si", -10.74, -12.78, 8.99], ["Si", -2.18, -14.95, 5.61], ["Si", -8.52, -10.67, 4.5], ["Si", -8.48, -12.91, 1.2], ["Si", -8.72, -10.75, 2.19], ["Si", -0.03, -12.79, -1.13], ["Si", -6.38, -12.8, 11.37], ["Si", -6.38, -14.94, 7.93], ["Si", -6.4, -12.8, 9.05], ["Si", 2.08, -14.86, 5.65], ["Si", -4.31, -10.65, 4.51], ["Si", -4.35, -12.9, 1.17], ["Si", -4.32, -10.74, 2.21], ["Si", -4.22, -12.82, 12.45], ["Si", 4.18, -14.92, 4.54], ["Si", 4.24, -17.04, 1.16], ["Si", 4.36, -14.93, 2.23], ["Si", -6.42, -10.68, 5.6], ["Si", -2.12, -12.86, 11.32], ["Si", -2.11, -14.97, 7.92], ["Si", -2.15, -12.81, 9.0], ["Si", -4.3, -8.54, -1.16], ["Si", 0.01, -10.69, 4.54], ["Si", 0.06, -12.78, 1.18], ["Si", -0.01, -10.67, 2.25], ["Si", 0.01, -12.81, 12.39], ["Si", 2.14, -12.79, 11.31], ["Si", 2.19, -15.03, 7.95], ["Si", 2.16, -12.87, 9.0], ["Si", -0.02, -8.53, -1.13], ["Si", -2.13, -8.54, -2.28], ["Si", -10.65, -10.67, 7.91], ["Si", -10.75, -8.55, 8.96], ["Si", -2.15, -10.66, 5.58], ["Si", -6.4, -8.53, 11.34], ["Si", -6.39, -10.66, 7.91], ["Si", -6.4, -8.51, 9.02], ["Si", 2.13, -10.66, 5.62], ["Si", -4.25, -6.37, 4.54], ["Si", -4.34, -8.58, 1.17], ["Si", -4.3, -6.41, 2.22], ["Si", -4.25, -8.52, 12.44], ["Si", 4.25, -10.69, 4.54], ["Si", 4.15, -12.81, 1.19], ["Si", 4.26, -10.7, 2.24], ["Si", -6.39, -6.46, 5.6], ["Si", -2.14, -8.54, 11.29], ["Si", -2.14, -10.65, 7.91], ["Si", -2.14, -8.46, 8.96], ["Si", 6.39, -10.66, 5.6], ["Si", 0.01, -6.28, 4.56], ["Si", 0.08, -8.55, 1.18], ["Si", 0.0, -6.42, 2.25], ["Si", -0.02, -8.52, 12.43], ["Si", -0.01, -10.53, 18.12], ["Si", -0.02, -12.8, 14.7], ["Si", 0.03, -10.67, 15.82], ["Si", -2.11, -6.36, 5.62], ["Si", 2.14, -8.52, 11.32], ["Si", 2.13, -10.69, 7.93], ["Si", 2.13, -8.47, 8.98], ["Si", -8.58, -4.09, 12.4], ["Si", -4.21, -2.1, 4.54], ["Si", 6.43, -10.66, 7.92], ["Si", 6.47, -8.52, 9.0], ["Si", -4.28, -4.28, 12.41], ["Si", -6.44, -4.23, 11.35], ["Si", -6.4, -6.35, 7.92], ["Si", -6.4, -4.23, 9.04], ["Si", 2.12, -6.46, 5.62], ["Si", 4.25, -6.38, 4.57], ["Si", -4.37, -8.56, 14.76], ["Si", 4.24, -6.42, 2.25], ["Si", 4.31, -8.52, 12.42], ["Si", -2.13, -4.26, 11.28], ["Si", -2.11, -6.25, 7.94], ["Si", -1.79, -4.09, 8.97], ["Si", 6.42, -6.42, 5.61], ["Si", 0.0, -2.1, 4.51], ["Si", -0.02, -4.27, 1.13], ["Si", -0.1, -2.11, 2.2], ["Si", 0.0, -4.17, 12.39], ["Si", 0.03, -6.57, 18.16], ["Si", 0.08, -8.53, 14.75], ["Si", 0.02, -6.41, 15.85], ["Si", -2.06, -2.15, 5.65], ["Si", 2.14, -4.27, 11.3], ["Si", 2.1, -6.26, 7.92], ["Si", 1.83, -4.13, 9.0], ["Si", 2.12, -6.55, 19.18], ["Si", -12.82, -14.84, 4.61], ["Si", -6.5, -2.12, 7.96], ["Si", 4.3, -6.42, 15.86], ["Si", -4.35, -17.06, -1.12], ["Si", 0.02, -19.1, 4.59], ["Si", 6.41, -6.4, 7.92], ["Si", -0.03, -19.21, 2.26], ["Si", -10.64, -14.91, 5.6], ["Si", -2.2, -17.05, -2.2], ["Si", -4.26, -4.28, 14.74], ["Si", -10.66, -17.04, 9.04], ["Si", -2.13, -19.19, 5.64], ["Si", -8.47, -14.95, 4.46], ["Si", -2.13, -1.98, 7.97], ["Si", -7.64, -14.92, 2.21], ["Si", -0.02, -17.05, -1.14], ["Si", -6.44, -12.88, -2.24], ["Si", -6.41, -14.9, -5.65], ["Si", 4.36, -19.17, 2.22], ["Si", -6.4, -14.94, 5.61], ["Si", -6.36, -17.06, 11.38], ["Si", 0.0, -4.3, 14.71], ["Si", -6.4, -17.08, 9.04], ["Si", 2.14, -19.23, 5.67], ["La", -4.28, -17.08, 6.78], ["La", -2.16, -17.09, 3.42], ["La", -10.68, -12.8, 3.4], ["La", 2.11, -17.07, 3.42], ["La", -2.16, -14.92, 0.01], ["La", -8.54, -14.92, 10.19], ["La", -8.5, -12.82, 6.76], ["La", 2.1, -14.92, 0.05], ["La", -4.25, -14.94, 10.2], ["La", -4.29, -12.8, 6.75], ["La", -2.16, -12.8, 3.39], ["La", -6.42, -10.68, 0.02], ["La", -4.26, -10.67, -3.42], ["La", -0.02, -14.94, 10.16], ["La", 0.0, -12.81, 6.77], ["La", -8.5, -8.52, 6.75], ["La", -2.14, -10.66, -0.01], ["La", -8.52, -10.66, 10.17], ["La", 2.12, -10.66, 0.04], ["La", -4.27, -10.66, 10.17], ["La", -4.29, -8.52, 6.74], ["La", -2.14, -8.51, 3.38], ["La", 4.25, -12.82, 6.78], ["La", 6.41, -12.82, 3.36], ["La", -2.13, -10.65, 13.57], ["La", -0.01, -10.64, 10.15], ["La", 0.01, -8.52, 6.74], ["La", -2.13, -6.41, -0.02], ["La", -8.53, -6.4, 10.18], ["La", 2.14, -10.64, 13.58], ["La", 4.27, -10.63, 10.16], ["La", -4.26, -4.23, 6.8], ["La", -2.12, -4.24, 3.37], ["La", -6.41, -6.4, 13.59], ["La", -4.25, -6.4, 10.17], ["La", 4.25, -8.53, 6.76], ["La", 6.39, -8.53, 3.39], ["La", -2.13, -6.4, 13.57], ["La", 0.0, -6.4, 10.16], ["La", 2.12, -4.24, 3.4], ["La", 2.13, -6.41, 13.59], ["La", 4.26, -6.4, 10.17], ["La", -6.39, -2.14, 13.58], ["La", -4.26, -2.16, 10.2], ["La", -10.66, -14.93, 0.02], ["La", 2.14, -21.32, 3.37], ["La", 4.25, -4.25, 6.81], ["La", -2.14, -4.24, 16.97], ["La", -8.52, -17.07, 6.77], ["La", -4.28, -14.92, -3.41], ["La", 2.11, -19.19, 0.02], ["La", -4.26, -19.2, 10.2]]}, "notes_on_the_results": {"doubts": ["It rests on only 2 of the three cells."]}, "run_times": ["relaxations with the learned potential PET-MAD, and not DFT, 4 runs (180 to 192 atoms): 27 to 38 s each on 4 vCPUs (AMD EPYC, Intel Xeon).", "PBEsol relaxation, in VASP, 6 runs (180 to 192 atoms): 2,296 to 8,130 s each on 32 vCPUs (AMD EPYC).", "r²SCAN single point with optical matrix elements, in VASP, 5 runs (180 to 192 atoms): 20,269 to 32,445 s each on 32 vCPUs (AMD EPYC, Intel Xeon).", "PBEsol single point with optical matrix elements, in VASP, 6 runs (180 to 192 atoms): 2,055 to 3,656 s each on 32 vCPUs (AMD EPYC, Intel Xeon).", "LDA single point with optical matrix elements, in VASP, 6 runs (180 to 192 atoms): 1,667 to 4,412 s each on 32 vCPUs (AMD EPYC, Intel Xeon).", "single point with optical matrix elements, in VASP, with no result as it passed its time limit, 3 runs: 36,004 s each on 32 vCPUs (AMD EPYC, Intel Xeon)."]}